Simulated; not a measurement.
{"formula": "TlF", "space_group": "P4/nmm", "property": "electronic permittivity and Born charges", "method": {"name": "HSE06 perturbation theory, with the ions held, on the structure from r²SCAN+rVV10", "program": "dft", "known_error": "In our tests of HSE06 on 19 crystals without moments, the electronic permittivity was typically 2% from the measured one, and at worst 35% too low."}, "notes": ["The indices and the reflectance, at normal incidence, hold well below the gap and above the vibrations, and the polarisability is by Clausius and Mossotti's relation. A single permittivity is a mean over directions, and the single index and the reflectance follow from the mean electronic permittivity. The principal indices are listed lowest first, and the birefringence is their spread.", "Tensors have x along a and y in the plane of a and b, and a Born tensor is that of the atom at its site's listed position, with a row for each direction of the field.", "The structure's stability wasn't tested in HSE06.", "The values leave out spin–orbit coupling.", "The remaining notes are on the crystal's structure and ground state.", "Without spin–orbit coupling, the gap in r²SCAN+rVV10 of a halide of Tl or Pb is typically about 10% too narrow.", "With spin–orbit coupling a gap in r²SCAN+rVV10 is usually too narrow, so it needn't be nearer the real one than the gap without."], "structure": {"origin_choice": 2, "cell": {"a": 3.643, "c": 6.131}, "sites": [["Tl", "2c", 0.25, 0.25, 0.2395], ["F", "2c", 0.25, 0.25, 0.6343]], "relaxed_in": "r²SCAN+rVV10", "starting_structure": "a calculated one from the Materials Project"}, "values": {"electronic_permittivity": 4.32, "refractive_index": 2.08, "principal_refractive_indices": [2.055, 2.09, 2.09], "birefringence": 0.035, "reflectance_below_the_gap": 0.123, "electronic_polarisability_Å3_per_formula_unit": 5.1, "electronic_permittivity_tensor": [[4.37, 0, 0], [0, 4.37, 0], [0, 0, 4.22]], "born_charges_e": [{"site": "Tl", "mean": 1.89, "tensor": [[1.78, 0, 0], [0, 1.78, 0], [0, 0, 2.1]]}, {"site": "F", "mean": -1.89, "tensor": [[-1.78, 0, 0], [0, -1.78, 0], [0, 0, -2.1]]}]}, "measured": ["Measured on TlF (Pbcm): refractive index 2.055 (at 589 nm)."], "ground_state": {"method": "r²SCAN+rVV10", "program": "dft", "energy_above_hull_meV_per_atom": 0, "magnetic_order": "none"}, "run_times": {"this_property": ["HSE06 single point (4 atoms, 36 k-points): 5 s on 16 vCPUs (Intel Xeon).", "HSE06 DFPT permittivity and Born charges with their ground state (4 atoms, 36 k-points, further k-points of its own for the field's response): 24 s on 16 vCPUs (Intel Xeon).", "Together these used 7.7 vCPU-minutes."]}}